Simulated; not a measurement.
{"material": "amorphous SiO₂/largely crystalline HfO₂ with an oxide layer of 50% B and 50% Y", "family": "dipole layers between amorphous silica and largely crystalline hafnia", "design": {"dopant": "B", "codopant": "Y", "share": 50}, "added_cations_1e14_per_cm2": {"B": 3.63, "Y": 3.63}, "method": "Learned potentials made this structure. NEP89 quenched the two films, and PET-MAD relaxed them, and then, with every mass set to 25 u, melted the middle of the stack at 5000 K, held it at 3200 K for 4.5 ps, cooled it to 1400 K in 9 ps and then to 100 K, and relaxed it. r²SCAN at 500 eV (PAW, Γ point, dipole correction) then relaxed it for up to 12 steps, towards 0.12 eV/Å. Atoms tagged 0 stayed where the potentials put them, and those tagged 2 moved as one body. The undoped stacks' and crystalline oxides' values were calculated beforehand in the DFT code, with the same PAW files. A threshold shift is the vacuum step of a blank, which is the same stack with a layer of HfO₂, less this stack's.", "check_against_measurements": "This method missed its check: for six elements, differences between mean shifts were 0.32 V off, where 0.25 was allowed and predicting no change gives 0.44. That supports a large change's direction, and not its size. The other quantities are unchecked. No measured shift was compared for B. Measured with Y alone, in other stacks: −0.14 V for 0.1 nm of its oxide, and −0.22 V for 0.7 nm (Zheng et al., IEEE Transactions on Electron Devices, 2022).", "limits": "There is no silicon channel, gate metal or fixed charge, and the layer was put at the interface by hand. The potentials have no explicit long-range electrostatics. PET-MAD's energies favour large dipoles more than r²SCAN's do, so it probably exaggerates differences between layers. The slab's free faces can set its gap. The melt's height is fixed by an assumed volume for each oxide, which the added thickness mostly repeats.", "note": "This is one small glass. Its step scatters from glass to glass by 0.6 to 1.2 V, depending on the layer, so only the mean of many is a prediction. A state's shares are as the DFT code divides it among the atoms, and another division would give other shares.", "zero_of_the_shifts": "The blank only adds HfO₂ to HfO₂, which should shift nothing, yet its vacuum step lies 0.26 ± 0.05 V from that of the stack with no layer, for an unknown cause. So the zero of these shifts is unsure by about that much, and those from the blank were mostly more negative than the measured ones. This layer's mean shift is negative from the blank and positive from the stack with no layer, so the calculation doesn't show which way it moves a threshold.", "threshold_shift_of_all_cells_V": {"mean": -0.194, "standard_error": 0.08, "cells": 128, "mean_from_the_stack_with_no_layer": 0.071}, "r2SCAN": {"vacuum_step_hafnia_less_silica_eV": -1.73, "slab_gap_eV": 4.3, "highest_filled_state_shares": {"O": 0.94, "Si": 0.0, "Hf": 0.05, "Y": 0.0, "B": 0.0}, "lowest_empty_state_shares": {"O": 0.41, "Si": 0.0, "Hf": 0.58, "Y": 0.0, "B": 0.01}, "threshold_shift_V": 0.732, "largest_force_left_eV_per_angstrom": 0.089, "dopants": {"B": {"effective_coordination_number": 2.93, "oxygen_bond_angstrom": 1.371, "share_of_its_oxygens_on_Si": 0.18, "share_of_its_oxygens_on_Hf": 0.64}, "Y": {"effective_coordination_number": 4.82, "oxygen_bond_angstrom": 2.243, "share_of_its_oxygens_on_Si": 0.63, "share_of_its_oxygens_on_Hf": 0.42}}, "Si_O_Si_bridges": 42, "oxygens_on_one_Si": 12, "O_O_bonds": 0}, "structure_from_the_learned_potentials": {"cell_angstrom": [10.5, 10.5, 29.0], "elements": "O O Si Si Si Si O Si O O O Si O O O O O O O O Si Si Si Si O O O O O O O Si O O O O O O Si O Si O O O Si Si Si Si O O Si Si Si O O O Si O O O O O O Si Si Si O O O O O O Hf O O O Hf O Hf O O Hf Hf O Hf O O O O Hf O Hf Hf O O O O O O O O O O O O O O O O Hf O O Hf Hf O Hf O O O O Hf Hf Hf O Hf Hf Hf Hf O O O O O O Hf O O O O Hf Hf O O Hf O O Y O O O O O O Y Y O O O B B Y B O B", "tags": "01000011111001110101001001000010001001101101101111101111101100010011000011211122222122212221112211222121211111121222211212121221121122211211212111111111111111111111", "positions_angstrom": [[1.488, 1.186, 7.013], [3.966, 1.623, 10.029], [5.208, 3.607, 6.357], [2.001, 6.512, 8.578], [0.108, 1.765, 7.707], [2.524, 10.424, 6.787], [0.322, 3.15, 11.686], [9.649, 9.887, 12.196], [0.136, 0.596, 11.699], [2.774, 3.546, 11.549], [5.822, 1.871, 16.72], [10.142, 4.735, 8.007], [2.964, 9.984, 8.306], [5.694, 9.474, 12.837], [6.656, 7.405, 13.392], [4.152, 9.446, 10.322], [0.076, 7.246, 5.213], [1.592, 7.428, 14.655], [6.92, 10.474, 6.226], [4.826, 8.065, 15.152], [5.449, 0.636, 6.559], [6.545, 5.991, 6.499], [4.165, 3.066, 10.896], [3.738, 6.014, 6.222], [5.057, 3.62, 7.973], [6.855, 3.824, 9.698], [7.717, 6.801, 5.743], [5.443, 2.107, 5.88], [2.614, 6.814, 5.389], [1.752, 9.341, 5.855], [2.468, 7.238, 9.937], [5.653, 4.68, 9.037], [9.348, 0.839, 7.198], [1.266, 7.563, 7.582], [6.939, 8.065, 10.65], [9.539, 5.99, 7.187], [3.376, 6.123, 7.807], [6.834, 0.126, 10.404], [8.217, 3.934, 10.533], [9.103, 8.836, 6.328], [6.03, 8.033, 11.968], [0.245, 1.744, 9.322], [10.342, 3.314, 7.227], [8.635, 2.311, 10.844], [3.16, 3.732, 14.859], [9.23, 7.217, 6.143], [1.518, 3.826, 12.522], [6.018, 8.696, 14.316], [4.504, 4.55, 10.168], [9.28, 4.489, 9.398], [10.247, 1.912, 10.863], [4.172, 0.146, 9.184], [3.393, 8.116, 10.942], [7.883, 4.58, 11.966], [10.487, 8.766, 13.031], [2.453, 8.437, 12.199], [1.528, 8.599, 13.499], [7.96, 9.428, 8.423], [0.326, 0.654, 18.008], [9.169, 9.262, 10.76], [6.523, 4.466, 5.931], [3.907, 4.44, 5.794], [3.986, 0.092, 6.04], [7.729, 9.38, 10.018], [1.427, 7.761, 5.965], [8.323, 10.082, 6.996], [5.323, 2.826, 12.026], [0.96, 5.23, 13.063], [5.176, 6.732, 6.032], [1.083, 5.178, 8.618], [6.45, 5.825, 8.149], [5.37, 0.556, 8.179], [7.633, 1.772, 19.726], [6.592, 4.594, 16.233], [7.565, 4.286, 21.964], [9.274, 8.217, 20.032], [5.807, 9.604, 18.567], [4.116, 3.16, 17.759], [7.566, 8.067, 23.343], [0.57, 6.82, 21.762], [4.066, 4.291, 21.974], [5.816, 5.402, 22.248], [4.064, 8.07, 23.349], [9.384, 5.774, 20.09], [5.816, 0.158, 22.256], [0.566, 4.29, 21.974], [9.315, 1.521, 23.736], [2.344, 8.189, 19.916], [2.314, 1.526, 23.743], [4.065, 2.822, 23.367], [5.816, 1.523, 23.734], [2.251, 4.481, 18.187], [0.559, 6.998, 19.594], [0.762, 3.27, 17.945], [2.316, 9.218, 23.78], [2.315, 3.97, 23.787], [2.333, 9.478, 16.461], [9.306, 1.292, 16.272], [9.312, 3.966, 23.785], [0.568, 9.544, 21.964], [4.058, 1.572, 21.78], [5.822, 0.411, 20.147], [2.314, 6.775, 23.727], [3.798, 2.379, 15.556], [7.564, 1.568, 21.778], [9.187, 2.903, 19.633], [4.069, 0.394, 18.278], [7.564, 8.447, 18.159], [8.83, 5.468, 15.846], [7.695, 6.939, 19.654], [9.285, 0.398, 20.144], [4.053, 6.82, 21.763], [9.22, 9.601, 18.621], [0.567, 8.068, 23.348], [5.818, 9.214, 23.775], [2.316, 0.164, 22.261], [7.566, 9.541, 21.957], [4.148, 5.77, 17.987], [2.323, 5.646, 20.044], [4.064, 9.545, 21.964], [2.312, 9.66, 18.524], [0.565, 2.821, 23.368], [4.068, 1.83, 19.66], [9.317, 6.771, 23.715], [0.529, 2.102, 19.562], [9.316, 5.402, 22.247], [2.315, 5.408, 22.252], [4.05, 7.032, 19.679], [4.062, 8.4, 18.072], [5.819, 3.968, 23.786], [5.837, 5.635, 20.007], [2.212, 0.518, 20.053], [5.814, 6.774, 23.714], [0.567, 1.573, 21.781], [7.565, 2.819, 23.364], [2.453, 3.03, 19.78], [7.52, 0.456, 18.117], [9.314, 9.211, 23.773], [1.082, 0.913, 15.764], [7.396, 1.104, 15.719], [9.317, 0.158, 22.257], [2.398, 4.741, 15.969], [7.564, 6.814, 21.76], [5.776, 4.56, 18.224], [4.323, 4.609, 14.212], [1.2, 6.179, 17.781], [0.416, 5.58, 15.084], [6.8, 9.756, 15.274], [4.659, 7.275, 11.554], [2.042, 9.982, 14.186], [7.574, 5.636, 17.991], [7.077, 2.287, 14.216], [8.447, 10.493, 13.053], [3.241, 7.271, 16.203], [6.383, 4.306, 13.591], [5.962, 2.951, 19.472], [1.968, 3.113, 13.945], [0.467, 8.655, 18.264], [7.76, 5.264, 16.607], [4.588, 2.397, 16.645], [6.81, 1.143, 12.188], [1.846, 10.3, 15.489], [5.793, 8.168, 19.942], [0.074, 1.038, 16.658]]}, "structure_after_r2SCAN": {"cell_angstrom": [10.5, 10.5, 29.0], "elements": "O O Si Si Si Si O Si O O O Si O O O O O O O O Si Si Si Si O O O O O O O Si O O O O O O Si O Si O O O Si Si Si Si O O Si Si Si O O O Si O O O O O O Si Si Si O O O O O O Hf O O O Hf O Hf O O Hf Hf O Hf O O O O Hf O Hf Hf O O O O O O O O O O O O O O O O Hf O O Hf Hf O Hf O O O O Hf Hf Hf O Hf Hf Hf Hf O O O O O O Hf O O O O Hf Hf O O Hf O O Y O O O O O O Y Y O O O B B Y B O B", "tags": "01000011111001110101001001000010001001101101101111101111101100010011000011211122222122212221112211222121211111121222211212121221121122211211212111111111111111111111", "positions_angstrom": [[1.488, 1.186, 7.013], [3.958, 1.621, 9.994], [5.208, 3.607, 6.357], [2.001, 6.512, 8.578], [0.108, 1.765, 7.707], [2.524, 10.424, 6.787], [0.266, 3.272, 11.634], [9.562, 10.05, 12.33], [0.04, 0.732, 11.798], [2.709, 3.496, 11.363], [6.188, 2.025, 16.26], [10.142, 4.735, 8.007], [2.964, 9.984, 8.306], [5.782, 9.589, 12.774], [6.849, 7.559, 13.272], [4.189, 9.437, 10.295], [0.076, 7.246, 5.213], [1.673, 7.564, 14.464], [6.92, 10.474, 6.226], [4.964, 8.056, 14.921], [5.449, 0.636, 6.559], [6.545, 5.991, 6.499], [4.152, 3.081, 10.812], [3.738, 6.014, 6.222], [5.057, 3.62, 7.973], [6.839, 3.793, 9.683], [7.717, 6.801, 5.743], [5.443, 2.107, 5.88], [2.614, 6.814, 5.389], [1.752, 9.341, 5.855], [2.536, 7.188, 9.918], [5.653, 4.68, 9.037], [9.348, 0.839, 7.198], [1.266, 7.563, 7.582], [6.857, 8.125, 10.539], [9.539, 5.99, 7.187], [3.376, 6.123, 7.807], [6.731, 0.209, 10.32], [8.212, 3.986, 10.477], [9.103, 8.836, 6.328], [6.043, 8.12, 11.918], [0.218, 1.739, 9.334], [10.342, 3.314, 7.227], [8.598, 2.37, 10.844], [3.41, 4.024, 14.507], [9.23, 7.217, 6.143], [1.521, 4.039, 12.279], [6.164, 8.8, 14.235], [4.502, 4.599, 10.155], [9.269, 4.498, 9.36], [10.211, 1.993, 10.858], [4.172, 0.146, 9.184], [3.4, 8.129, 10.9], [7.933, 4.78, 11.824], [10.422, 8.926, 13.107], [2.291, 8.515, 11.971], [1.517, 8.733, 13.339], [7.96, 9.428, 8.423], [0.679, 0.884, 17.574], [8.973, 9.453, 10.941], [6.523, 4.466, 5.931], [3.907, 4.44, 5.794], [3.986, 0.092, 6.04], [7.646, 9.464, 9.996], [1.427, 7.761, 5.965], [8.323, 10.082, 6.996], [5.281, 2.857, 11.956], [1.024, 5.514, 12.63], [5.176, 6.732, 6.032], [1.083, 5.178, 8.618], [6.45, 5.825, 8.149], [5.37, 0.556, 8.179], [8.017, 1.976, 19.251], [6.837, 4.849, 15.806], [7.961, 4.513, 21.501], [9.658, 8.448, 19.582], [6.208, 9.819, 17.987], [4.495, 3.349, 17.314], [7.962, 8.294, 22.88], [0.966, 7.047, 21.299], [4.462, 4.518, 21.511], [6.212, 5.629, 21.784], [4.46, 8.296, 22.886], [9.766, 5.998, 19.633], [6.212, 0.385, 21.793], [0.962, 4.517, 21.51], [9.711, 1.748, 23.273], [2.724, 8.413, 19.498], [2.71, 1.752, 23.28], [4.461, 3.048, 22.904], [6.212, 1.75, 23.271], [2.617, 4.67, 17.826], [0.935, 7.231, 19.164], [1.112, 3.484, 17.512], [2.712, 9.445, 23.317], [2.711, 4.197, 23.324], [2.68, 9.734, 16.058], [9.73, 1.505, 15.766], [9.708, 4.193, 23.322], [0.964, 9.771, 21.501], [4.454, 1.799, 21.317], [6.23, 0.606, 19.642], [2.71, 7.002, 23.264], [4.194, 2.69, 15.069], [7.96, 1.795, 21.315], [9.558, 3.121, 19.194], [4.447, 0.615, 17.811], [8.0, 8.641, 17.678], [9.109, 5.606, 15.412], [8.083, 7.167, 19.184], [9.679, 0.62, 19.685], [4.45, 7.047, 21.3], [9.626, 9.812, 18.159], [0.963, 8.295, 22.885], [6.214, 9.441, 23.312], [2.712, 0.391, 21.798], [7.962, 9.768, 21.494], [4.481, 5.974, 17.619], [2.693, 5.866, 19.626], [4.46, 9.772, 21.501], [2.711, 9.89, 18.11], [0.961, 3.048, 22.905], [4.471, 2.031, 19.192], [9.713, 6.998, 23.252], [0.887, 2.305, 19.129], [9.712, 5.628, 21.784], [2.711, 5.635, 21.789], [4.447, 7.286, 19.243], [4.405, 8.631, 17.652], [6.215, 4.194, 23.323], [6.222, 5.861, 19.58], [2.608, 0.74, 19.618], [6.21, 7.0, 23.251], [0.963, 1.8, 21.318], [7.961, 3.046, 22.901], [2.84, 3.229, 19.352], [7.954, 0.676, 17.618], [9.71, 9.438, 23.31], [1.574, 1.273, 15.423], [7.819, 1.17, 15.246], [9.713, 0.385, 21.794], [2.79, 5.008, 15.689], [7.96, 7.041, 21.297], [6.102, 4.78, 17.825], [4.43, 4.919, 13.697], [1.53, 6.368, 17.393], [0.674, 5.591, 14.748], [6.821, 9.838, 15.309], [4.641, 7.359, 11.643], [2.136, 10.148, 13.833], [7.9, 5.837, 17.547], [7.306, 2.492, 13.913], [8.413, 10.669, 13.304], [3.33, 7.406, 15.947], [6.529, 4.503, 13.439], [6.344, 3.165, 19.042], [1.985, 3.559, 13.818], [0.872, 8.87, 17.82], [8.04, 5.465, 16.177], [4.985, 2.605, 16.178], [6.726, 1.273, 12.073], [2.168, 10.563, 15.12], [6.208, 8.396, 19.403], [0.484, 1.32, 16.236]]}, "run_times": ["melt and quench of 2 cells with the learned potential PET-MAD, 64 runs (164 atoms): 2,114 to 5,485 s each on 4 vCPUs (AMD EPYC, Intel Xeon).", "r²SCAN relaxation, 128 runs (164 atoms): 118 to 1,173 s each on 16 vCPUs (AMD EPYC, Intel Xeon).", "HSE06 single point, 4 runs (164 atoms): 602 to 1,145 s each on 16 vCPUs (Intel Xeon)."]}